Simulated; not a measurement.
{"formula": "KCuI2Br6", "space_group": "P-1", "property": "relaxed structure and formation energy", "method": {"name": "r²SCAN+rVV10", "program": "dft"}, "notes": ["The values with spin–orbit coupling rest on a further run, with no atom moved. All the others leave it out. The states at the Fermi level that it has with the coupling are averaged over about 0.1 eV.", "The hull is built from a list of measured and predicted phases of these elements, in the same method. Most of those were relaxed by a learned potential and then loosely by DFT, which in a few left the potential's cell as it was.", "In our tests the cohesive energies of 22 transition metals missed by 0.4 eV per atom on average, and a compound carries its elements' errors in proportion.", "A label such as Br1 counts that element's sites, in the structure's order.", "The formation energy is relative to bcc K, fcc Cu, solid I₂ and solid Br₂.", "Our list of phases has no other structure of this formula, so none was compared.", "r²SCAN+rVV10 puts Cu's and Ag's filled d levels too high, so such a compound's gap is typically 1 to 2 eV too narrow, and can close.", "With spin–orbit coupling a gap in r²SCAN+rVV10 is usually too narrow, so it needn't be nearer the real one than the gap without."], "caution": "Some of these results are doubtful; see the notes after them.", "structure": {"cell": {"a": 6.805, "b": 7.383, "c": 7.984, "alpha": 98.32, "beta": 109.84, "gamma": 109.35}, "sites": [["K", "1a", 0, 0, 0], ["Cu", "1g", 0, 0.5, 0.5], ["I", "2i", 0.3279, 0.7236, 0.1486], ["Br", "2i", 0.1492, 0.7893, 0.4046], ["Br", "2i", 0.185, 0.3322, 0.3899], ["Br", "2i", 0.4613, 0.7042, 0.8761]], "relaxed_in": "r²SCAN+rVV10", "before_relaxation": {"source": "a calculated one from the Alexandria database", "space_group": "P-1", "cell": {"a": 7.133, "b": 7.913, "c": 8.302, "alpha": 100.78, "beta": 101.58, "gamma": 110.09}, "sites": [["K", "1a", 0, 0, 0], ["Cu", "1g", 0, 0.5, 0.5], ["I", "2i", 0.3211, 0.7304, 0.1522], ["Br", "2i", 0.1326, 0.78, 0.4098], ["Br", "2i", 0.1757, 0.3484, 0.3617], ["Br", "2i", 0.4819, 0.7268, 0.8912]]}}, "values": {"formation_energy_eV_per_atom": -0.488, "energy_above_hull_meV_per_atom": 79, "cohesive_energy_eV_per_atom": 2.17, "band_gap_eV": 0.12, "gap_is_direct": false, "least_direct_gap_eV": 0.24, "density_g_per_cm3": 4.07, "volume_Å3_per_atom": 34.07, "magnetic_order": "none", "formation_energy_with_spin_orbit_eV_per_atom": -0.492, "band_gap_with_spin_orbit_eV": 0.0, "states_at_fermi_level_with_spin_orbit_per_eV_per_atom": 0.17, "dimensions_of_bonding": 3, "is_polar": false, "nearest_neighbours_Å": {"Cu–Br": 2.32, "I–Br": 2.63, "K–Br": 3.22}, "neighbours": {"K": "6 Br (2 at 3.22, 2 at 3.29 and 2 at 3.76 Å) and 2 I at 3.53 Å", "Cu": "6 Br (2 at 2.32, 2 at 2.39 and 2 at 3.21 Å) [CuBr₄ square, angles 86 to 94°]", "I": "2 Br at 2.63 and 2.77 Å (169° apart) and 1 K at 3.53 Å", "Br1": "1 Cu at 2.39 Å, 1 I at 2.77 Å (Cu–Br–I 114°) and 1 K at 3.76 Å", "Br2": "1 Cu at 2.32 Å and 1 K at 3.22 Å", "Br3": "1 I at 2.63 Å, 1 Cu at 3.21 Å and 1 K at 3.29 Å"}, "lowest_mixture_of_other_formulas": [{"formula": "CuBr2", "space_group": "C2/m", "share_of_atoms": 0.3, "formation_energy_eV_per_atom": -0.422, "structure_is_from": "the Materials Project"}, {"formula": "KIBr4", "space_group": "P2_1/c", "share_of_atoms": 0.3, "formation_energy_eV_per_atom": -0.717, "structure_is_by_analogy": true}, {"formula": "IBr", "space_group": "Cmcm", "share_of_atoms": 0.2, "formation_energy_eV_per_atom": -0.07, "structure_is_from": "the Materials Project"}, {"formula": "KIBr2", "space_group": "P2_1/c", "share_of_atoms": 0.2, "formation_energy_eV_per_atom": -1.054, "structure_is_by_analogy": true}], "energy_above_that_mixture_meV_per_atom": 79}, "notes_on_the_results": {"notes": ["DFT reaches this structure both by itself and after a learned potential has taken the relaxation's first steps. No distortion of lower symmetry was looked for, except any that an order of spins or orbitals brings, so the crystal may be unstable against one.", "With a gap as narrow as this crystal's, r²SCAN+rVV10 can put the wrong valley lowest, as it does in Ge.", "No lower state came from starting with parallel or opposed spins.", "The band gap is indirect, from the zone-boundary point k = (0.5, 0, 0) to a point near k = (0.32, −0.51, 0.33). The least direct gap lies at the zone-boundary point k = (0, 0.5, 0). Here k is in the reciprocal axes of the conventional cell.", "With spin–orbit coupling any gap is at most 0.05 eV."], "on_the_method": {"known_error": "On compounds with a large volume per atom in our tests, it missed measured formation enthalpies by 0.06 eV per atom and volumes by 1.7% on average. Its competing phases and elements may have used any of our builds. Put on one zero, their energies agreed within 0.13 meV per atom in nine of ten, but about one magnetic run in fifty ended in another state."}}, "run_times": {"relaxation_and_ground_state": ["The learned potential PET-MAD, first guess at the structure, which DFT may not use (10 atoms): 17 s on 4 vCPUs (AMD EPYC).", "r²SCAN+rVV10 single point, 14 runs: from 5 s (10 atoms, 120 k-points) to 62 s (20 atoms, 24 k-points, spin-polarised, light settings) on 16 vCPUs, summing to 3.8 min.", "r²SCAN+rVV10 single point, 6 runs (10 atoms): from 15 s (36 k-points, light settings) to 21 s (36 k-points) on 4 vCPUs (Intel Xeon), summing to 1.9 min.", "r²SCAN+rVV10 relaxation, 3 runs (10 atoms): from 10 s (36 k-points, 2 steps) to 28 s (72 k-points, 12 steps) on 16 vCPUs (Intel Xeon), summing to 53 s.", "r²SCAN+rVV10 single point with band energies, 3 runs (10 atoms, 80 k-points): from 6 s (bands at 112 k-points) to 13 s (bands at 30 k-points) on 16 vCPUs, summing to 26 s.", "r²SCAN+rVV10+SOC single point with band energies (10 atoms, 36 k-points, bands at 14 k-points): 7 s on 16 vCPUs (AMD EPYC).", "r²SCAN+rVV10+SOC single point with density of states (10 atoms, 72 k-points, 576-point k-mesh for the density of states): 2.7 min on 16 vCPUs (AMD EPYC).", "Together these used 2.3 vCPU-hours."]}}